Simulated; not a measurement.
{"formula": "YCuF6", "space_group": "R-3", "property": "infrared spectrum", "method": {"name": "r²SCAN, from the harmonic vibrations at Γ and the Born charges, with those charges from Berry phases, and with the electronic permittivity in HSE06", "program": "dft", "known_error": "In our tests of r²SCAN on 200 measured infrared and Raman lines of 41 crystals, half of the frequencies were within 1.6% and nine in ten within 7%, soft ones worst, but no intensity was compared with a measurement; none of those tests was on a magnet."}, "notes": ["In our tests HSE06's electronic permittivity was 5% below the measured one in MnO, and 7 to 25% below PBEsol+U's in four oxides.", "By symmetry, the optical modes are 3Ag + 3Eg, seen in Raman spectra alone; and 4Au + 4Eu, seen in infrared spectra alone.", "Only a few kinds of bond are examined in naming a mode's motion, so it may also stretch others.", "The magnetic order has less symmetry than the atoms, and the modes are averaged over its domains, so any splitting that it causes is left out.", "The lines are at their harmonic, transverse frequencies. Stability away from Γ wasn't calculated. Intensities are areas, averaged over directions and for a mole of the formula as it's written. A relative one has the largest as 100, and is null where symmetry forbids the line. Brackets give the direction of the field that is absorbed. Only the main shares of the kinetic energy are given.", "The remaining notes are on the crystal's structure and ground state.", "r²SCAN can choose the wrong magnetic order, or give one to a crystal that really has none."], "caution": "The crystal's structure or ground state is in some doubt; see the notes after the results.", "structure": {"cell": {"a": 5.182, "c": 14.184}, "sites": [["Y", "3a", 0, 0, 0], ["Cu", "3b", 0, 0, 0.5], ["F", "18f", 0.0155, 0.3022, 0.5775]], "relaxed_in": "r²SCAN", "starting_structure": "a calculated one from the Alexandria database"}, "values": {"infrared_active_lines": 8, "strongest_line_cm-1": 485, "its_intensity_km_per_mol": 1134, "total_intensity_km_per_mol": 2724, "highest_polar_longitudinal_frequency_cm-1": 616, "lines": [{"frequency_cm-1": 124, "symmetry": "Eg", "relative_intensity": null, "raman_active": true, "kinetic_energy": "F 100%", "motion": "turns CuF₆ groups"}, {"frequency_cm-1": 151, "symmetry": "Au (∥ c)", "relative_intensity": 10, "raman_active": false, "kinetic_energy": "F 61%, Y 36%"}, {"frequency_cm-1": 152, "symmetry": "Eu (⊥ c)", "relative_intensity": 14, "raman_active": false, "kinetic_energy": "F 70%, Y 28%", "motion": "bends CuF₆ groups"}, {"frequency_cm-1": 200, "symmetry": "Eu (⊥ c)", "relative_intensity": 13, "raman_active": false, "kinetic_energy": "F 63%, Y 22%", "motion": "bends CuF₆ groups"}, {"frequency_cm-1": 210, "symmetry": "Ag", "relative_intensity": null, "raman_active": true, "kinetic_energy": "F 100%", "motion": "turns CuF₆ groups"}, {"frequency_cm-1": 244, "symmetry": "Au (∥ c)", "relative_intensity": 10, "raman_active": false, "kinetic_energy": "F 83%", "motion": "bends CuF₆ groups"}, {"frequency_cm-1": 265, "symmetry": "Ag", "relative_intensity": null, "raman_active": true, "kinetic_energy": "F 100%", "motion": "bends CuF₆ groups"}, {"frequency_cm-1": 284, "symmetry": "Eg", "relative_intensity": null, "raman_active": true, "kinetic_energy": "F 100%", "motion": "bends CuF₆ groups"}, {"frequency_cm-1": 329, "symmetry": "Au (∥ c)", "relative_intensity": 9, "raman_active": false, "kinetic_energy": "F 42%, Cu 31%, Y 27%", "motion": "bends CuF₆ groups"}, {"frequency_cm-1": 337, "symmetry": "Eu (⊥ c)", "relative_intensity": 24, "raman_active": false, "kinetic_energy": "F 50%, Cu 34%, Y 16%", "motion": "bends CuF₆ groups"}, {"frequency_cm-1": 457, "symmetry": "Eg", "relative_intensity": null, "raman_active": true, "kinetic_energy": "F 100%", "motion": "stretches Cu–F antisymmetrically"}, {"frequency_cm-1": 485, "symmetry": "Eu (⊥ c)", "relative_intensity": 100, "raman_active": false, "kinetic_energy": "F 74%, Cu 25%", "motion": "stretches Cu–F antisymmetrically"}, {"frequency_cm-1": 485, "symmetry": "Au (∥ c)", "relative_intensity": 60, "raman_active": false, "kinetic_energy": "F 71%, Cu 28%", "motion": "stretches Cu–F antisymmetrically"}, {"frequency_cm-1": 581, "symmetry": "Ag", "relative_intensity": null, "raman_active": true, "kinetic_energy": "F 100%", "motion": "stretches Cu–F symmetrically"}]}, "ground_state": {"method": "r²SCAN", "program": "dft", "energy_above_hull_meV_per_atom": 58, "magnetic_order": "antiferromagnetic"}, "notes_on_the_results": {"notes": ["The Born charges, as means over directions and each element's atoms, are 4.23 for Y, 2.66 for Cu and −1.15 for F. A line's dipole needn't follow from the mean Born charges, since their principal values run from −2.26 to −0.55 for F.", "The remaining notes are on the crystal's structure and ground state.", "Without a U, the gap in r²SCAN of a compound with moments on an open d shell can be several times too narrow."]}, "run_times": {"this_property": ["r²SCAN finite-difference Γ-point phonons with their ground state (16 atoms, 80 k-points, spin-polarised): 7.5 min on 16 vCPUs (Intel Xeon).", "r²SCAN single point with Berry-phase polarisation, 25 runs (16 atoms, 144 k-points, spin-polarised): 14 to 53 s each on 16 vCPUs, summing to 14 min.", "HSE06 single point (16 atoms, 24 k-points, spin-polarised): 64 s on 16 vCPUs (Intel Xeon).", "HSE06 DFPT permittivity and Born charges with their ground state (16 atoms, 24 k-points, further k-points of its own for the field's response, spin-polarised): 7.5 min on 32 vCPUs (Intel Xeon).", "Together these used 10 vCPU-hours."]}}